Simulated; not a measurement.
{"formula": "TmFe4Si2", "space_group": "Pnnm", "property": "electric field gradients and quadrupole couplings", "method": {"name": "r²SCAN", "program": "our DFT code", "known_error": "In our tests on 74 crystals, none a known magnet or with a U, 83 quadrupole couplings lay typically 10% from the measured ones, but small ones can be far off, and in four salts with nearly degenerate d orbitals Fe's Mössbauer splittings were mostly 1.6 to 3 times too large."}, "notes": ["The gradients are for atoms at rest. Vzz is the tensor's principal value of largest size. A site's number counts its element's sites in the structure's order.", "The gradients are those of the magnetic state, whose order, uneven filling of the orbitals or slight distortion can give a site a gradient or an asymmetry that the structure's symmetry forbids. Where it makes a site's atoms differ, the largest is given.", "In our tests on five metals of lanthanides with 4f in the core, each relaxed in both codes, our DFT code's and VASP's gradients at atoms other than the lanthanide and Pt differed by up to a quarter, and small ones and their asymmetries by more.", "The remaining notes are on the crystal's structure and ground state.", "Tm is calculated as trivalent, with its 4f electrons held in the core, so their moment and levels are left out. Its PAW file is pslibrary's, regenerated with an added f projector that was set by agreement with VASP.", "r²SCAN puts the magnetic metals Cr, Fe and Co too low in energy beside many of their compounds, so one that has been made can seem unstable, most of all where that element is among its competing phases.", "r²SCAN can give a metal moments that are too large, or that the real one lacks, and can choose the wrong order."], "caution": "Some of these results are doubtful; see the notes after them.", "values": {"sites": {"Tm": {"Vzz_1e21_V_per_m2": null}, "Fe1": {"Vzz_1e21_V_per_m2": 1.69, "asymmetry": 0.22, "Vzz_axis": "at 39° to its shortest bond (to Si)"}, "Fe2": {"Vzz_1e21_V_per_m2": 3.71, "asymmetry": 0.33, "Vzz_axis": "at 75° to its shortest bond (to Si)"}, "Si": {"Vzz_1e21_V_per_m2": 1.18, "asymmetry": 0.49}}}, "structure": {"cell": {"a": 6.478, "b": 7.535, "c": 3.992}, "sites": [["Tm", "2a", 0, 0, 0], ["Fe", "4g", 0.1467, 0.3762, 0], ["Fe", "4g", 0.4402, 0.1524, 0], ["Si", "4g", 0.2477, 0.6842, 0]], "relaxed_in": "r²SCAN", "starting_structure": "a calculated one from the Materials Project"}, "ground_state": {"method": "r²SCAN", "program": "our DFT code", "energy_above_hull_meV_per_atom": 12, "magnetic_order_without_4f_moments": "ferromagnetic", "kind_of_order_is_decided_in_this_method": false}, "notes_on_the_results": {"notes": ["In 10²¹ V/m², Vzz comes out as −9.11 (asymmetry 0.43) at Tm. That isn't given as a value, since the 4f electrons are frozen as a round shell, which leaves out their own gradient.", "By Löwdin's projections, Fe1's d orbitals hold 6.76 electrons, and dxy + dx²−y² − (dxz + dyz)/2 − dz² is +0.03, with z along the axis of Vzz; Fe2's d orbitals hold 6.84 electrons, and dxy + dx²−y² − (dxz + dyz)/2 − dz² is +0.05, with z along the axis of Vzz. These counts move charge from anions to cations, so they compare only between sites with like neighbours, and to about 0.03 electron. A positive imbalance makes Vzz more positive, but uneven p orbitals, which aren't counted, often outweigh it.", "At Si, a coarser mesh of k-points may change the gradient by up to a quarter, or by 0.04 × 10²¹ V/m² where it is small.", "The remaining notes are on the crystal's structure and ground state.", "The crystal's relaxation began in space group P4_2/mnm with 14 atoms in the primitive cell, and didn't keep that symmetry.", "The magnetic order is undecided, since the lowest states are too close to rank with confidence."]}, "run_times": {"this_property": ["Our DFT code, r²SCAN single point with electric field gradients, 2 runs (14 atoms, spin-polarised): 46 s (450 k-points) and 94 s (924 k-points) on 16 vCPUs (AMD EPYC).", "Our DFT code, r²SCAN single point (14 atoms, 448 k-points, spin-polarised): 58 s on 16 vCPUs (AMD EPYC).", "Together these used 53 vCPU-minutes."]}}